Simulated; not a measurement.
{"material": "amorphous SiO₂/largely crystalline HfO₂ with an oxide layer of 75% Nb and 25% B", "family": "dipole layers between amorphous silica and largely crystalline hafnia", "design": {"dopant": "Nb", "codopant": "B", "share": 25}, "added_cations_1e14_per_cm2": {"B": 1.81, "Nb": 5.44}, "method": "Learned potentials made this structure. NEP89 quenched the two films, and PET-MAD relaxed them, and then, with every mass set to 25 u, melted the middle of the stack at 5000 K, held it at 3200 K for 4.5 ps, cooled it to 1400 K in 9 ps and then to 100 K, and relaxed it. r²SCAN at 500 eV (PAW, Γ point, dipole correction) then relaxed it for up to 12 steps, towards 0.12 eV/Å. Atoms tagged 0 stayed where the potentials put them, and those tagged 2 moved as one body. The undoped stacks' and crystalline oxides' values were calculated beforehand in the DFT code, with the same PAW files. A threshold shift is the vacuum step of a blank, which is the same stack with a layer of HfO₂, less this stack's.", "check_against_measurements": "This method missed its check: for six elements, differences between mean shifts were 0.32 V off, where 0.25 was allowed and predicting no change gives 0.44. That supports a large change's direction, and not its size. The other quantities are unchecked. No measured shift was compared for B. No measured shift was compared for Nb.", "limits": "There is no silicon channel, gate metal or fixed charge, and the layer was put at the interface by hand. The potentials have no explicit long-range electrostatics. PET-MAD's energies favour large dipoles more than r²SCAN's do, so it probably exaggerates differences between layers. The slab's free faces can set its gap. The melt's height is fixed by an assumed volume for each oxide, which the added thickness mostly repeats.", "note": "This is one small glass. Its step scatters from glass to glass by 0.6 to 1.2 V, depending on the layer, so only the mean of many is a prediction. A state's shares are as the DFT code divides it among the atoms, and another division would give other shares.", "zero_of_the_shifts": "The blank only adds HfO₂ to HfO₂, which should shift nothing, yet its vacuum step lies 0.26 ± 0.05 V from that of the stack with no layer, for an unknown cause. So the zero of these shifts is unsure by about that much, and those from the blank were mostly more negative than the measured ones. This layer's mean shift is negative from the blank and positive from the stack with no layer, so the calculation doesn't show which way it moves a threshold.", "threshold_shift_of_all_cells_V": {"mean": -0.247, "standard_error": 0.063, "cells": 122, "mean_from_the_stack_with_no_layer": 0.011}, "r2SCAN": {"vacuum_step_hafnia_less_silica_eV": -1.618, "slab_gap_eV": 3.698, "highest_filled_state_shares": {"O": 0.94, "Si": 0.0, "Hf": 0.06, "Nb": 0.0, "B": 0.0}, "lowest_empty_state_shares": {"O": 0.33, "Si": 0.01, "Hf": 0.04, "Nb": 0.61, "B": 0.0}, "threshold_shift_V": -0.287, "largest_force_left_eV_per_angstrom": 0.115, "dopants": {"B": {"effective_coordination_number": 2.96, "oxygen_bond_angstrom": 1.37, "share_of_its_oxygens_on_Si": 0.17, "share_of_its_oxygens_on_Hf": 0.33}, "Nb": {"effective_coordination_number": 4.66, "oxygen_bond_angstrom": 1.91, "share_of_its_oxygens_on_Si": 0.22, "share_of_its_oxygens_on_Hf": 0.59}}, "Si_O_Si_bridges": 44, "oxygens_on_one_Si": 8, "O_O_bonds": 0}, "structure_from_the_learned_potentials": {"cell_angstrom": [10.5, 10.5, 30.0], "elements": "O O O O O Si O Si O O O O Si O Si O Si O Si O O O O Si O Si Si Si O Si O O O Si O Si Si O Si Si O O Si O O Si O Si O O O O O O O Si Si O O O O Si O O O O O O Si O O Si O Hf O O O O Hf Hf O O Hf O O Hf O O Hf O Hf O O O O O Hf O Hf O O O O O O O Hf O O O Hf Hf Hf O O Hf O Hf Hf O O O Hf Hf Hf O O O O O O Hf Hf Hf O O Hf O O O O O O Hf O Nb O O O O B O O O O O O Nb Nb Nb O B O Nb O Nb O O O O", "tags": "00010111010101100110000000010110111000000010110111001100010111111011110112222121121122112121222212112222122121122112121222111122211211121111121211111111111111111111111111", "positions_angstrom": [[1.98, 3.914, 8.164], [7.871, 2.614, 8.281], [5.545, 5.747, 6.786], [5.541, 8.239, 10.691], [4.013, 0.08, 6.205], [2.918, 2.156, 11.618], [4.268, 5.901, 10.349], [0.307, 6.12, 11.544], [9.98, 6.447, 5.404], [0.128, 5.257, 12.891], [4.756, 4.007, 8.553], [8.824, 1.109, 10.366], [0.583, 4.335, 8.893], [7.4, 9.694, 9.496], [0.916, 9.327, 14.356], [0.914, 9.46, 9.143], [7.845, 2.907, 6.666], [3.341, 3.438, 10.736], [2.141, 10.393, 9.752], [8.814, 4.104, 6.145], [8.344, 1.584, 5.831], [6.611, 7.559, 8.463], [1.002, 4.284, 5.75], [5.262, 9.753, 6.822], [1.362, 9.98, 6.629], [8.335, 0.04, 6.353], [10.143, 5.045, 6.244], [7.214, 3.741, 11.935], [5.351, 8.254, 6.198], [4.906, 6.953, 11.415], [2.026, 2.571, 12.946], [2.798, 0.661, 8.457], [9.484, 7.081, 11.444], [7.824, 10.44, 10.845], [2.891, 9.299, 10.69], [9.176, 7.733, 6.042], [5.084, 4.227, 6.984], [10.095, 8.07, 7.339], [2.203, 3.553, 6.576], [0.196, 9.522, 7.694], [6.27, 3.27, 6.416], [4.989, 9.603, 8.408], [5.772, 1.21, 12.724], [9.394, 0.018, 7.608], [8.376, 3.55, 10.812], [4.579, 4.316, 10.133], [2.123, 1.965, 6.27], [2.524, 8.374, 11.986], [7.878, 4.685, 13.094], [4.249, 1.505, 12.245], [6.756, 10.362, 6.693], [8.835, 9.25, 5.424], [2.107, 9.283, 13.25], [5.692, 0.493, 14.167], [10.26, 2.956, 9.066], [2.582, 0.539, 6.858], [6.294, 7.138, 6.915], [10.171, 8.703, 13.588], [7.734, 7.048, 6.234], [3.848, 7.588, 12.447], [5.913, 3.973, 10.974], [9.033, 8.132, 12.607], [5.957, 6.2, 12.337], [1.49, 7.22, 11.599], [1.952, 1.149, 10.79], [10.331, 5.324, 7.846], [6.422, 0.391, 11.503], [0.648, 5.147, 10.285], [8.803, 2.543, 9.616], [10.224, 5.214, 19.338], [3.7, 4.014, 6.167], [6.086, 8.802, 9.308], [2.247, 10.15, 20.414], [1.814, 7.364, 23.069], [5.312, 0.681, 24.596], [0.064, 0.994, 22.77], [5.311, 3.488, 24.534], [1.93, 7.645, 20.99], [8.815, 2.114, 23.064], [5.457, 1.255, 18.815], [8.248, 3.246, 16.282], [1.812, 0.681, 24.591], [3.419, 3.492, 20.333], [5.058, 4.832, 20.397], [5.316, 8.741, 24.542], [5.315, 7.365, 23.073], [5.412, 7.59, 20.98], [8.745, 2.823, 20.931], [3.565, 10.03, 24.168], [0.365, 10.135, 18.563], [0.066, 10.032, 24.166], [3.514, 6.792, 15.531], [3.564, 0.996, 22.776], [8.814, 5.929, 24.594], [5.309, 5.928, 24.596], [7.068, 8.773, 22.591], [6.332, 3.986, 16.334], [0.064, 6.248, 22.774], [9.504, 4.897, 14.486], [3.027, 1.384, 15.635], [1.812, 5.928, 24.589], [3.564, 6.248, 22.774], [1.81, 3.488, 24.529], [7.063, 6.249, 22.781], [6.869, 2.872, 18.613], [3.557, 3.518, 22.579], [0.061, 4.777, 24.158], [8.94, 9.72, 20.114], [0.064, 8.768, 22.588], [7.354, 5.328, 19.331], [0.138, 3.501, 20.418], [3.56, 4.778, 24.16], [5.313, 2.114, 23.067], [7.742, 5.518, 15.572], [1.817, 4.832, 20.737], [7.065, 10.031, 24.172], [5.423, 2.312, 20.869], [1.813, 2.113, 23.06], [7.06, 8.989, 20.508], [1.817, 8.739, 24.538], [8.813, 3.49, 24.532], [0.059, 3.519, 22.575], [1.668, 6.293, 19.379], [5.453, 6.376, 19.183], [0.503, 9.263, 20.468], [5.106, 5.298, 17.37], [7.062, 3.522, 22.581], [7.064, 0.999, 22.782], [8.816, 8.74, 24.546], [3.969, 9.163, 15.365], [10.032, 2.56, 18.633], [7.062, 4.779, 24.165], [6.905, 3.714, 20.502], [3.691, 8.868, 20.486], [0.188, 7.685, 19.301], [8.819, 0.682, 24.593], [8.846, 6.721, 19.116], [1.739, 2.342, 20.905], [8.537, 7.371, 20.963], [3.811, 2.272, 18.845], [1.552, 6.498, 17.157], [3.573, 8.772, 22.586], [0.031, 3.217, 14.949], [8.815, 7.367, 23.074], [8.98, 8.035, 17.465], [9.18, 9.777, 18.025], [7.546, 0.477, 18.508], [2.519, 3.934, 15.655], [9.181, 0.612, 16.648], [3.618, 7.359, 19.056], [4.336, 7.871, 15.3], [5.356, 10.114, 20.185], [10.464, 6.308, 15.456], [6.884, 7.825, 18.898], [5.606, 2.083, 16.496], [8.508, 9.462, 11.89], [6.756, 2.485, 12.866], [1.541, 2.208, 14.693], [8.549, 2.086, 17.689], [3.137, 5.297, 16.66], [4.864, 10.328, 17.52], [0.837, 7.115, 16.082], [8.028, 7.378, 13.603], [4.615, 0.458, 15.788], [1.115, 8.42, 15.711], [6.596, 6.191, 14.144], [5.641, 7.553, 15.009], [2.83, 4.758, 18.481], [5.476, 4.659, 14.724], [0.794, 0.445, 14.66]]}, "structure_after_r2SCAN": {"cell_angstrom": [10.5, 10.5, 30.0], "elements": "O O O O O Si O Si O O O O Si O Si O Si O Si O O O O Si O Si Si Si O Si O O O Si O Si Si O Si Si O O Si O O Si O Si O O O O O O O Si Si O O O O Si O O O O O O Si O O Si O Hf O O O O Hf Hf O O Hf O O Hf O O Hf O Hf O O O O O Hf O Hf O O O O O O O Hf O O O Hf Hf Hf O O Hf O Hf Hf O O O Hf Hf Hf O O O O O O Hf Hf Hf O O Hf O O O O O O Hf O Nb O O O O B O O O O O O Nb Nb Nb O B O Nb O Nb O O O O", "tags": "00010111010101100110000000010110111000000010110111001100010111111011110112222121121122112121222212112222122121122112121222111122211211121111121211111111111111111111111111", "positions_angstrom": [[1.98, 3.914, 8.164], [7.871, 2.614, 8.281], [5.545, 5.747, 6.786], [5.57, 8.335, 10.672], [4.013, 0.08, 6.205], [2.923, 2.194, 11.576], [4.338, 5.944, 10.311], [0.34, 6.131, 11.52], [9.98, 6.447, 5.404], [0.103, 5.274, 12.858], [4.756, 4.007, 8.553], [8.848, 1.119, 10.377], [0.583, 4.335, 8.893], [7.424, 9.742, 9.416], [0.986, 9.459, 14.189], [0.914, 9.46, 9.143], [7.845, 2.907, 6.666], [3.343, 3.467, 10.685], [2.156, 10.378, 9.742], [8.814, 4.104, 6.145], [8.344, 1.584, 5.831], [6.611, 7.559, 8.463], [1.002, 4.284, 5.75], [5.262, 9.753, 6.822], [1.362, 9.98, 6.629], [8.335, 0.04, 6.353], [10.143, 5.045, 6.244], [7.217, 3.768, 11.932], [5.351, 8.254, 6.198], [4.994, 7.007, 11.35], [2.013, 2.7, 12.85], [2.798, 0.661, 8.457], [9.566, 7.149, 11.348], [7.797, 10.47, 10.789], [2.933, 9.253, 10.613], [9.176, 7.733, 6.042], [5.084, 4.227, 6.984], [10.095, 8.07, 7.339], [2.203, 3.553, 6.576], [0.196, 9.522, 7.694], [6.27, 3.27, 6.416], [4.989, 9.603, 8.408], [5.78, 1.248, 12.655], [9.394, 0.018, 7.608], [8.363, 3.567, 10.798], [4.593, 4.345, 10.122], [2.123, 1.965, 6.27], [2.596, 8.353, 11.931], [7.874, 4.717, 13.085], [4.243, 1.568, 12.25], [6.756, 10.362, 6.693], [8.835, 9.25, 5.424], [2.219, 9.323, 13.155], [5.746, 0.465, 14.064], [10.26, 2.956, 9.066], [2.582, 0.539, 6.858], [6.294, 7.138, 6.915], [10.241, 8.921, 13.358], [7.734, 7.048, 6.234], [3.922, 7.573, 12.404], [5.895, 3.999, 11.006], [9.093, 8.178, 12.518], [6.154, 6.335, 12.2], [1.562, 7.181, 11.624], [1.985, 1.124, 10.795], [10.331, 5.324, 7.846], [6.388, 0.506, 11.367], [0.679, 5.145, 10.277], [8.804, 2.55, 9.616], [10.389, 5.472, 19.076], [3.7, 4.014, 6.167], [6.117, 8.835, 9.274], [2.423, 10.41, 20.113], [1.993, 7.634, 22.77], [5.491, 0.951, 24.298], [0.243, 1.264, 22.471], [5.49, 3.758, 24.236], [2.11, 7.926, 20.701], [8.994, 2.384, 22.765], [5.63, 1.5, 18.553], [8.302, 3.41, 15.858], [1.991, 0.951, 24.293], [3.582, 3.753, 20.038], [5.24, 5.073, 20.127], [5.494, 9.011, 24.244], [5.494, 7.635, 22.774], [5.581, 7.837, 20.687], [8.924, 3.059, 20.634], [3.744, 10.299, 23.869], [0.552, 10.401, 18.272], [0.245, 10.301, 23.867], [3.596, 6.904, 15.251], [3.742, 1.265, 22.478], [8.993, 6.198, 24.295], [5.488, 6.197, 24.297], [7.247, 9.043, 22.292], [6.375, 4.119, 16.155], [0.243, 6.517, 22.476], [9.479, 4.972, 14.468], [3.111, 1.523, 15.542], [1.991, 6.197, 24.291], [3.742, 6.518, 22.475], [1.989, 3.758, 24.23], [7.242, 6.519, 22.482], [7.041, 3.162, 18.276], [3.736, 3.787, 22.28], [0.24, 5.047, 23.86], [9.101, 9.985, 19.803], [0.242, 9.038, 22.289], [7.522, 5.587, 19.063], [0.304, 3.751, 20.114], [3.739, 5.048, 23.862], [5.492, 2.383, 22.768], [7.707, 5.706, 15.554], [1.968, 5.097, 20.514], [7.244, 10.301, 23.874], [5.627, 2.561, 20.566], [1.992, 2.383, 22.762], [7.234, 9.226, 20.224], [1.996, 9.009, 24.239], [8.991, 3.759, 24.234], [0.238, 3.789, 22.277], [1.822, 6.539, 19.146], [5.615, 6.621, 18.916], [0.675, 9.522, 20.172], [5.189, 5.482, 17.168], [7.241, 3.792, 22.282], [7.243, 1.268, 22.484], [8.994, 9.01, 24.247], [3.952, 9.285, 15.289], [10.164, 2.862, 18.278], [7.241, 5.048, 23.866], [7.087, 3.963, 20.202], [3.87, 9.14, 20.172], [0.346, 7.938, 19.033], [8.998, 0.952, 24.295], [9.007, 6.976, 18.813], [1.904, 2.599, 20.595], [8.706, 7.63, 20.665], [3.988, 2.513, 18.566], [1.674, 6.663, 16.952], [3.751, 9.041, 22.288], [0.15, 3.359, 14.964], [8.994, 7.637, 22.775], [9.14, 8.3, 17.189], [9.368, 10.037, 17.735], [7.735, 0.766, 18.183], [2.653, 4.067, 15.485], [9.376, 0.851, 16.337], [3.783, 7.596, 18.771], [4.372, 8.027, 15.1], [5.557, 10.375, 19.961], [10.463, 6.404, 15.402], [7.046, 8.07, 18.61], [5.73, 2.169, 16.313], [8.321, 9.415, 11.857], [6.77, 2.508, 12.862], [1.617, 2.339, 14.617], [8.711, 2.33, 17.327], [3.243, 5.466, 16.439], [4.958, 10.459, 17.407], [0.87, 7.242, 15.926], [8.265, 7.33, 13.612], [4.67, 0.551, 15.676], [1.121, 8.54, 15.534], [6.643, 6.346, 14.048], [5.695, 7.78, 14.796], [2.96, 4.954, 18.286], [5.495, 4.825, 14.567], [0.897, 0.568, 14.498]]}, "run_times": ["melt and quench of 2 cells with the learned potential PET-MAD, 64 runs (170 atoms): 2,084 to 5,626 s each on 4 vCPUs (AMD EPYC, Intel Xeon).", "r²SCAN relaxation, 126 runs (170 atoms): 123 to 1,141 s each on 16 vCPUs (AMD EPYC, Intel Xeon).", "HSE06 single point, 4 runs (170 atoms): 560 to 1,243 s each on 16 vCPUs (Intel Xeon)."]}